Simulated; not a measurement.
{"property": "migration barrier of a dopant or an impurity", "host": "Ga2O3", "host_structure": "β-phase", "guest": "F", "defect": "interstitial F", "charge": 1, "unpaired_electrons": 0, "choice_of_charge": "A rough first look in r²SCAN tried the charges +1 and −1. This one was taken as the lowest of those over part of the gap. It needn't be the stable one at a given Fermi level.", "definition": "The highest point of the lowest path that was found on which the guest can travel without end in at least one direction, counted from the defect's lowest form (a form is a relaxed local minimum), at a fixed charge and spin. As for diffusion in equilibrium, the path needn't pass through that form, though a guest that starts there has to get out of it first. The guest may take a host atom's site while that atom stays beside it (within 3.3 Å for the lowest form, unless the path has a lower one, and about 4.5 Å on the way, or 0.3 Å more in the larger cell). It leaves out the energy to form the defect, and any trapping at others.", "method": "Plane-wave PAW DFT in our DFT code, on the host's r²SCAN lattice, with the supercell fixed and all atoms free. Forms were relaxed from many starts and joined by climbing-image elastic bands, in r²SCAN at 420 eV, in 90 sites with one mean-value k-point. The search then went on from its low forms and hops in 240 sites with one mean-value k-point. In all it took 263 relaxations and 225 bands in r²SCAN. r²SCAN's barrier is from single points on the deciding structures, at 520 eV with 2×2×2 k-points. HSE06's adds to each of those the change from r²SCAN to HSE06 in the 90-site cell, where both relaxed the forms and the bands. HSE06 had no search of its own. The barrier has no spin polarisation. Single points at 420 eV, with the searches' k-points, then tested the lowest form and the highest saddle against r²SCAN's triplet and, if that lay under 2.5 eV above, against a start with opposite spins. Warnings about magnetism can come from those. A charged cell has a uniform background, and no correction, which would nearly cancel in a barrier. There is no zero-point, thermal, spin–orbit or added dispersion term.", "known_errors": "Against measured barriers of interstitials, r²SCAN missed 13 in covalent semiconductors, mostly silicon, by 0.11 eV on average (at worst 0.75 too low); 5 of H, Li and He in TiO₂, SnO₂ and In₂O₃ by 0.42 eV on average (at worst 1.15 too low); and 10 loosely measured ones, most in nitrides, by 0.43 eV on average (at worst 1.15 too low). HSE06 did about as well. None was of a halogen or in HfO₂, ZrO₂ or Al₂O₃, and a measured barrier can include trapping or be along a harder direction. The search can miss a lower form or path. A second one, with other random starts and twice the effort, moved 3 of 97 barriers by over 0.1 eV. VASP, on the same structures, came within 0.02 eV of 18 r²SCAN barriers of closed-shell defects in hosts with a gap, on average, and 0.11 at worst.", "doubts": ["Some of these results are doubtful; see the notes after them."], "migration_barrier_eV": {"r2SCAN": 1.4, "HSE06": 1.94}, "r2SCAN_barrier_is_for_travel": "along [0 1 0]", "directions": {"about": "These are r²SCAN's as relaxed, and those by extent count from form A. Directions and planes are in the conventional cell, and stand for their equivalents, which together may span more dimensions than one path does. All but the lowest had a lighter search, and so are upper bounds.", "r2SCAN_barriers_by_extent_of_travel_eV": {"along [0 1 0]": 1.4, "within the (2 0 -1) plane": 2.47, "in all three dimensions": 2.57}, "if_it_never_rests_on_a_host_site": {"r2SCAN_barrier_eV": 0.09, "from_a_form_whose_r2SCAN_energy_is_eV": 1.3, "which_is": "F between the sites. Nearest to the guest are 2 O at 1.78 to 1.83 Å."}}, "path": {"about": "Structures and energies here are r²SCAN's as relaxed, before the final single points, and energies count from form A. A letter stands for all of a form's copies by symmetry, and a hop may be taken either way. Up to five of the lowest forms are listed, with those on the path. Other atoms than those named may lie well off their sites.", "forms": {"A": {"r2SCAN_energy_eV": 0.0, "is": "F on a site of O, with a displaced O atom 2.5 Å from it. Nearest to the guest are 3 Ga at 1.95 to 2.15 Å."}, "B": {"r2SCAN_energy_eV": 0.03, "is": "F on a site of O, with a displaced O atom 2.5 Å from it. Nearest to the guest are 2 Ga at 1.91 to 2.04 Å and 1 Ga at 2.36 Å."}, "C": {"r2SCAN_energy_eV": 0.05, "is": "F on a site of O, with a displaced O atom 2.4 Å from it. Nearest to the guest are 2 Ga at 1.93 to 2.02 Å, 1 Ga at 2.23 Å and 1 O at 2.39 Å."}, "D": {"r2SCAN_energy_eV": 0.07, "is": "F 0.3 Å from a site of O, with a displaced O atom 2.3 Å from it. Nearest to the guest are 2 Ga at 1.94 to 1.98 Å, 1 Ga at 2.21 Å and 1 O at 2.30 Å."}, "E": {"r2SCAN_energy_eV": 0.11, "is": "F 0.3 Å from a site of O, with a displaced O atom 2.4 Å from it. Nearest to the guest are 1 Ga at 1.86 Å and 2 Ga at 2.30 Å."}, "F": {"r2SCAN_energy_eV": 1.3, "is": "F between the sites. Nearest to the guest are 2 O at 1.78 to 1.83 Å."}}, "hops": [{"hop": 1, "between": ["F", "F"], "largest_moves": "F by 1.5 Å", "r2SCAN_energies_along_it_eV": [1.3, 1.34, 1.4, 1.33, 1.3], "is_the_highest": true}], "a_sequence_of_hops_that_repeats": [1], "at_the_highest_saddle": "Nearest to the guest are 1 O at 1.45 Å.", "r2SCAN_top_of_the_lowest_path_found_that_passes_through_A_as_relaxed_eV": 1.56}, "r2SCAN_as_relaxed_by_sites_in_the_supercell_eV": {"90": 1.35, "240": 1.4, "90, for the larger cell's form and saddle": 1.35}, "structures": {"about": "The cells are the host's r²SCAN ones. The atoms are those within 4.5 Å of the guest, in Å from it, as r²SCAN relaxed them. The saddle needn't lie beside the lowest form.", "space_group": "C2/m (12)", "conventional_cell_ang": [[12.255, 0.0, 0.0], [0.0, 3.039, 0.0], [-1.386, 0.0, 5.64]], "supercell_ang": [[13.641, 0.0, -5.64], [-2.772, 9.117, 11.281], [-2.772, -9.117, 11.281]], "lowest_form": ["F 0.00 0.00 0.00", "Ga -0.22 0.10 -1.93", "Ga -0.21 -1.56 1.29", "Ga -0.22 1.69 1.31", "O 1.95 0.89 -1.19", "O -0.34 0.07 2.54", "O -2.06 -1.46 0.86", "O -2.06 1.58 0.85", "O -1.22 -1.43 -2.03", "O -1.23 1.60 -2.03", "O 1.70 -1.41 1.81", "O 0.18 -2.97 0.03", "O 1.70 1.58 1.88", "O 0.15 3.09 0.06", "Ga -3.06 0.06 0.56", "O 2.57 -1.57 -1.27", "Ga 3.04 -1.44 0.49", "O 1.03 -0.04 -3.26", "Ga -0.24 -2.97 -1.76", "O 2.64 2.12 -0.92", "Ga -0.23 3.12 -1.74", "Ga 1.57 0.07 3.27", "Ga 3.18 1.66 0.80", "O -3.50 0.07 -1.22", "Ga 2.96 -0.08 -2.50", "O -0.32 -3.00 2.61", "O -0.33 3.13 2.63", "O 4.06 0.07 0.81", "Ga -3.14 -1.44 -2.38", "Ga -1.67 0.07 3.89", "Ga -3.16 1.59 -2.38", "Ga -3.05 -2.98 0.56", "Ga -3.05 3.11 0.55", "O 1.06 -3.01 -3.10", "O 1.09 3.11 -3.06"], "highest_saddle": ["F 0.00 0.00 0.00", "O 1.43 0.00 -0.24", "O -1.45 -1.55 0.97", "O -1.45 1.55 0.97", "Ga -1.78 -1.54 -0.84", "Ga -1.78 1.54 -0.84", "Ga 1.76 0.00 1.80", "O -0.38 -1.52 -2.12", "O -0.38 1.52 -2.12", "Ga -1.71 0.00 2.12", "Ga 1.55 -1.63 -1.61", "Ga 1.55 1.63 -1.61", "O 0.23 0.00 2.79", "O -2.74 0.00 -1.14", "O 1.13 -3.02 -0.32", "O 1.13 3.02 -0.32", "O 1.66 0.00 -2.84", "O 2.62 -1.57 1.78", "O 2.62 1.57 1.78", "Ga -0.27 0.00 -3.54", "Ga 1.56 -3.05 1.46", "Ga 1.56 3.05 1.46", "O 3.39 -1.51 -1.12", "O 3.39 1.51 -1.12", "O -3.60 0.00 1.80", "Ga -1.68 -3.06 2.11", "Ga -1.68 3.06 2.11", "O 0.24 -3.02 2.77", "O 0.24 3.02 2.77", "O -1.82 -1.51 3.52", "O -1.82 1.51 3.52", "O -2.75 -3.06 -1.15", "O -2.75 3.06 -1.15", "O -2.17 0.00 -3.87", "Ga 0.06 -1.53 4.21", "Ga 0.06 1.53 4.21", "Ga 4.41 0.00 -0.83"]}, "notes_on_the_results": {"doubts": ["The lowest form's or the saddle's largest moves, in the smaller cell and then in HSE06, add up to over 0.8 Å, so HSE06's value is less sure.", "At the highest saddle the closed shell isn't the lowest electronic state. With opposite spins free to part, and no net moment, a single point is lower in HSE06, at its own highest saddle in the smaller cell, by 0.12 eV. The barrier as calculated is the closed shell's, and so may be too high."]}, "warnings_in_any_run_including_those_set_aside": {"cutoff_below_recommended": "The cutoff of 420 eV is below the recommended 500 eV.", "barrier_in_doubt": "The path is highest at an end point, so it has no barrier, to the accuracy of force_tolerance.", "neb_end_point": "The first end point has a residual force of 1.03 eV/Å, so the barrier from this end point is underestimated.", "lost_moment": "An atom or the cell lost its initial magnetic moment."}, "run_times": ["a first look at one charge, with several r²SCAN relaxations side by side, in our DFT code (91 atoms): 259 s on 16 vCPUs (AMD EPYC).", "a stretch of the search, which is many r²SCAN relaxations and elastic bands, in our DFT code, 8 runs (91 to 241 atoms): 1,958 to 6,820 s each on 16 vCPUs (AMD EPYC).", "r²SCAN single point, in our DFT code, 2 runs (91 atoms): 23 to 47 s each on 16 vCPUs (AMD EPYC, Intel Xeon).", "r²SCAN single point, at the higher cutoff and on the finer mesh, in our DFT code, 6 runs (241 atoms): 215 to 280 s each on 16 vCPUs (AMD EPYC).", "relaxations in r²SCAN and then in HSE06, in our DFT code, 3 runs (91 atoms): 95 to 124 s each on 16 vCPUs (AMD EPYC).", "elastic bands in r²SCAN and then in HSE06, with their ends' relaxations, in our DFT code, 3 runs (91 atoms): 391 to 660 s each on 16 vCPUs (AMD EPYC).", "HSE06 single point, in our DFT code (91 atoms): 66 s on 16 vCPUs (AMD EPYC).", "r²SCAN single points that test a closed shell against spin-polarised states, in our DFT code, 2 runs (91 to 241 atoms): 66 to 386 s each on 16 vCPUs (AMD EPYC).", "r²SCAN and HSE06 single points that test a closed shell against spin-polarised states, in our DFT code (91 atoms): 258 s on 16 vCPUs (AMD EPYC)."]}